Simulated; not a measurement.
{"formula": "La6AuSn2", "space_group": "P-62m", "property": "plasma frequency and Fermi velocity", "method": {"name": "r²SCAN", "program": "The DFT code and BoltzTraP2 26.3.1", "known_error": "In our tests on 28 metals, its plasma frequencies missed the measured ones by 13% in the median and were mostly too high, most of all in the magnets Fe and FeSn, at 1.7 and 2.6 times the measured."}, "notes": ["BoltzTraP2 interpolated the bands from 1008 irreducible k-points. The sums over the Fermi surface are at 300 K, without spin–orbit coupling. The plasma frequency is Drude's, unscreened. All electrons are taken to have one mean free path λ, which isn't calculated. Correlations that make electrons heavier are left out.", "These are the figures of the magnetic order that is given, and can change much with that order.", "The remaining notes are on the crystal's structure and ground state.", "r²SCAN can give a metal moments that are too large, or that the real one lacks, and can choose the wrong order."], "structure": {"cell": {"a": 8.709, "c": 4.542}, "sites": [["La", "3f", 0.4125, 0, 0], ["La", "3g", 0.7524, 0, 0.5], ["Au", "1a", 0, 0, 0], ["Sn", "2d", "1/3", "2/3", 0.5]], "relaxed_in": "r²SCAN", "starting_structure": "a calculated one from the Alexandria database"}, "values": {"plasma_frequency_eV": 1.77, "rms_fermi_velocity_1e5_m_per_s": 2.35, "resistivity_times_mean_free_path_1e-16_ohm_m2": 40.0, "lowest_plasma_frequency_eV": 1.52, "highest_plasma_frequency_eV": 2.18, "resistivity_times_mean_free_path_along_best_axis_1e-16_ohm_m2": 26.5, "resistivity_times_mean_free_path_along_worst_axis_1e-16_ohm_m2": 53.8, "spin_polarisation_of_current_percent": 70}, "ground_state": {"method": "r²SCAN", "program": "dft", "energy_above_hull_meV_per_atom": 14, "magnetic_order": "ferromagnetic"}, "notes_on_the_results": {"notes": ["The plasma frequency is 1.52 eV in the ab plane and 2.18 along c, with a root mean square of 1.77.", "The resistivity times λ is 53.8 × 10⁻¹⁶ Ω m² in the ab plane and 26.5 along c, with a harmonic mean of 40.0.", "The mean plasma frequency is 1.63 eV for the majority spin and 0.68 eV for the minority spin, which add in squares. In these sums the two spins have 0.64 and 0.07 states per eV and atom, with root-mean-square velocities of 2.29 and 2.83 × 10⁵ m/s. With one relaxation time, the current's spin polarisation is 70%, in favour of the majority spin."]}, "run_times": {"this_property": ["r²SCAN single point with band energies, 10 runs (9 atoms, 396 k-points, spin-polarised): from 33 s (bands at 36 k-points) to 94 s (bands at 320 k-points) on 16 vCPUs (AMD EPYC), summing to 12 min.", "BoltzTraP2, band interpolation and Boltzmann transport, 5 runs (9 atoms): from 4 s (14 bands, 80 irreducible k-points) to 11 s (15 bands, 1,008 irreducible k-points) on 4 vCPUs (AMD EPYC), summing to 30 s.", "Together these used 3.3 vCPU-hours."]}}